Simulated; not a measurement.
{"material": "amorphous Ge₂₉As₂₂Sb₁₉Te₃₀", "nominal_atomic_percent": {"As": 22.0, "Ge": 29.0, "Sb": 19.0, "Te": 30.0}, "how_its_cells_were_made": "A learned potential (a NEP) cooled 6 melts of about 99 atoms (starting temperature 1200 K) at 0.7 K/ps, under 0.3 GPa, and another, PET-MAD, annealed them. VASP, in r²SCAN+rVV10 without spin, then relaxed each glass's atoms and volume at 0 K. The melts were cooled under a load, which was chosen to bring six trial glasses near their measured densities. So fast a quench leaves more disorder than a real glass has, and the composition may really crystallise or unmix.", "cell": "Number 1 of 6. One cell's values scatter about the glass's.", "atoms_in_the_cell": {"As": 21, "Ge": 28, "Sb": 19, "Te": 29}, "structure": {"method": "A learned potential's quench, last relaxed in r²SCAN+rVV10 by our DFT code.", "cubic_cell_side_angstrom": 14.217, "positions_angstrom": {"As": [[10.7, 1.95, 0.03], [7.79, 4.92, 0.23], [3.4, 11.55, 4.5], [2.53, 5.52, 2.11], [0.04, 11.24, 9.22], [13.52, 10.45, 13.11], [0.38, 10.74, 2.79], [9.43, 10.45, 11.91], [3.24, 13.37, 14.14], [4.51, 10.64, 6.52], [7.26, 6.28, 4.5], [8.92, 9.47, 7.92], [10.47, 4.73, 11.36], [5.24, 14.02, 12.83], [10.68, 7.5, 4.8], [3.54, 3.82, 3.57], [13.64, 5.17, 10.13], [0.68, 0.43, 4.76], [9.18, 11.87, 4.65], [0.67, 6.59, 13.59], [7.2, 11.18, 8.29]], "Ge": [[6.97, 1.26, 14.04], [7.94, 12.84, 6.54], [12.75, 13.48, 5.1], [0.64, 11.19, 6.79], [12.37, 1.51, 1.81], [12.94, 13.32, 9.19], [12.01, 9.29, 5.79], [11.05, 6.29, 6.98], [11.59, 4.15, 13.49], [13.86, 4.55, 12.58], [9.15, 3.25, 1.52], [4.19, 13.02, 7.29], [2.02, 13.08, 6.06], [8.24, 4.08, 12.18], [1.5, 13.17, 2.82], [11.31, 5.92, 1.02], [13.31, 11.06, 4.8], [11.34, 11.68, 12.92], [13.46, 7.11, 1.29], [3.88, 4.88, 5.69], [11.46, 13.13, 7.23], [10.97, 12.67, 1.01], [13.11, 9.56, 1.15], [5.68, 4.57, 2.35], [6.23, 11.95, 11.89], [1.58, 1.9, 0.71], [8.48, 8.15, 5.71], [10.41, 10.92, 6.62]], "Sb": [[4.35, 10.63, 10.52], [5.53, 12.52, 3.17], [13.11, 7.89, 7.81], [5.28, 7.6, 13.47], [2.23, 9.09, 6.7], [3.74, 0.95, 10.9], [4.56, 7.22, 2.06], [3.89, 5.34, 12.45], [9.18, 7.26, 0.24], [3.07, 9.28, 12.73], [1.96, 4.65, 9.47], [12.38, 2.95, 9.26], [13.27, 8.08, 11.88], [5.45, 6.69, 8.9], [2.25, 9.1, 3.74], [10.33, 7.39, 11.73], [7.53, 10.62, 13.83], [8.06, 4.08, 5.9], [8.39, 12.47, 10.39]], "Te": [[8.19, 1.55, 11.62], [10.58, 4.67, 3.17], [0.25, 1.14, 8.49], [14.01, 13.89, 0.82], [5.02, 7.24, 5.53], [0.42, 6.66, 3.63], [7.48, 2.18, 3.21], [3.9, 10.96, 0.76], [11.95, 9.85, 9.47], [5.71, 0.1, 9.06], [9.47, 0.6, 7.38], [6.69, 8.57, 10.48], [5.87, 14.17, 5.5], [4.54, 3.33, 0.14], [1.46, 4.7, 6.69], [11.89, 13.85, 11.5], [10.97, 0.73, 3.88], [4.03, 0.48, 2.14], [5.54, 3.42, 7.04], [5.97, 4.38, 10.73], [0.9, 2.31, 12.37], [2.73, 7.4, 9.89], [2.23, 12.81, 11.03], [7.5, 9.94, 4.04], [14.08, 3.42, 2.1], [8.81, 5.76, 8.27], [12.06, 3.89, 6.57], [8.28, 13.09, 0.83], [10.67, 10.1, 1.88]]}}, "density": {"method": "The volume that VASP's r²SCAN+rVV10 gave after the learned potential's quench.", "known_error": "It was about 4% under the measured density in 32 chalcogenide glasses and films.", "g_per_cm3": 5.56}, "thermal_conductivity": {"method": "Calculated by the harmonic theory of Allen and Feldman, in r²SCAN+rVV10 without spin, by our plane-wave PAW DFT code. That relaxed the cell's atoms again at its volume, to 0.003 eV/Å, and found its force constants by perturbation theory, at 300 eV and Γ. They were interpolated to 4×4×4 wavevectors. The long-ranged forces of the Born charges are left out in this cell, where the filled and empty levels at that k-point, which may be a defect's, lie within 0.5 eV, and the levels there are smeared by 0.05 eV. A mode's diffusivity sums its couplings to the others by the heat flux, and we gave that sum's delta function a Gaussian's standard deviation of 0.37 meV, which is four spacings of the lower half of the modes. The modes have Bose–Einstein statistics, and the structure is frozen at every temperature. Anharmonicity, the long free paths of sound waves, any electrons' heat and a film's interfaces are left out.", "known_error": "It usually reads low, and it failed its check on changes. For about 35 chalcogenide glasses and films at room temperature, it gave a median of about 0.75 of the measured value, and 0.6 to 1.15 for eight in ten. Most bulk selenides read about 0.7, as did Ge₂Sb₂Te₅, the best-measured film, while one laboratory's films and two Te-rich glasses mostly read high. It followed the changes among bulk Ge–Ga–Se glasses, but among like tellurides it did worse than assuming none. Other temperatures are unchecked, and many such glasses soften or crystallise below 600 K.", "at_300_k_w_per_m_k": 0.153, "along_x_y_and_z_at_300_k_w_per_m_k": [0.155, 0.15, 0.154], "by_temperature_w_per_m_k": {"100 K": 0.141, "150 K": 0.148, "200 K": 0.151, "250 K": 0.152, "300 K": 0.153, "400 K": 0.154, "500 K": 0.154, "600 K": 0.154}}, "run_times": ["r²SCAN+rVV10 relaxation, perturbation theory and Allen–Feldman sums in our DFT code (97 atoms): 861 s on 16 vCPUs (AMD EPYC)."]}